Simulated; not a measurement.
{"formula": "BaAg4Se3", "space_group": "Cmcm", "property": "effective masses", "method": {"name": "r²SCAN without spin–orbit coupling or phonons, as the bare bands' conductivity masses, averaged over each edge's carriers at 300 K", "program": "The DFT code and BoltzTraP2 26.3.1"}, "notes": ["A carrier's mass is the harmonic mean over directions.", "The distance to the next band is the least at one k-point, among the states within 0.1 eV of the edge.", "The remaining notes are on the crystal's structure and ground state.", "r²SCAN puts Cu's and Ag's filled d levels too high, so such a compound's gap is typically 0.6 to 1.1 eV too narrow, and can close."], "caution": "Some of these results are doubtful; see the notes after them.", "structure": {"cell": {"a": 4.488, "b": 15.261, "c": 11.316}, "sites": [["Ag", "8f", 0, -0.0016, 0.1264], ["Ag", "8f", 0, 0.4035, 0.01], ["Ba", "4c", 0, 0.754, 0.25], ["Se", "4c", 0, 0.4244, 0.25], ["Se", "8f", 0, 0.1638, 0.0625]], "relaxed_in": "r²SCAN", "starting_structure": "a calculated one, made by putting other elements into a structure from the Materials Project or the Crystallography Open Database and relaxing it with the learned potential PET-OMat"}, "values": {"electron_mass_mₑ": 0.21, "electron_masses_by_direction_mₑ": {"along a": 0.15, "along c": 0.19, "along b": 0.4}, "electron_density_of_states_mass_mₑ": 0.2, "effective_density_of_conduction_states_at_300_K_per_cm3": 2.3e+18, "conduction_bottom_at": "Γ", "distance_to_the_next_conduction_band_eV": 1.02, "hole_mass_mₑ": 0.35, "hole_masses_by_direction_mₑ": {"along a": 0.14, "along c": 1.2, "along b": 1.7}, "hole_density_of_states_mass_mₑ": 0.6, "effective_density_of_valence_states_at_300_K_per_cm3": 1.2e+19, "valence_top_at": "Γ", "distance_to_the_next_valence_band_eV": 0.18}, "ground_state": {"method": "r²SCAN", "program": "dft", "energy_above_hull_meV_per_atom": 13, "magnetic_order": "none"}, "notes_on_the_results": {"notes": ["The gap of these bands, 0.44 eV, is well under HSE06's with spin–orbit coupling, 0.79, so a light band's mass is probably too light."], "on_the_method": {"known_error": "These bands' gap is far from HSE06's, which our tests don't cover, and a light band's mass can then be off by a factor of two or more."}}, "run_times": {"this_property": ["r²SCAN single point with band energies, 6 runs (16 atoms, 81 k-points): from 14 s (bands at 34 k-points) to 57 s (bands at 320 k-points) on 16 vCPUs, summing to 3.5 min.", "BoltzTraP2, band interpolation and Boltzmann transport (16 atoms, 5 bands, 561 irreducible k-points): 9 s on 4 vCPUs (AMD EPYC).", "Together these used 57 vCPU-minutes."]}}